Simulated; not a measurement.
{"formula": "Ba2MnScO6", "space_group": "Fm-3m", "property": "Bader charges", "method": {"name": "r²SCAN+U (U = 1.7 eV on Mn), with Bader's analysis of the density", "program": "our DFT code", "known_error": "In our tests on over 100 crystals, our DFT code's and VASP's mean charges of an element differed by 0.01 e in the median, and by about 0.3 e at most, in perchlorates, where our DFT code's match a calculation with all the electrons."}, "notes": ["A Bader charge is not an oxidation state: in a salt it's usually smaller, and in an alloy it also counts how the atoms share the space.", "Our own script averages the atoms' charges, and gives any maximum of the density on a bond between two like atoms of a non-metal or metalloid to those atoms.", "Electrons between the atoms, as in an electride, count as an atom's unless the density has a maximum there.", "The remaining notes are on the crystal's structure and ground state.", "r²SCAN+U can choose the wrong magnetic order, or give one to a crystal that really has none."], "caution": "The crystal's structure or ground state is in some doubt; see the notes after the results.", "structure": {"cell": {"a": 8.063}, "sites": [["Ba", "8c", 0.25, 0.25, 0.25], ["Mn", "4a", 0, 0, 0], ["Sc", "4b", 0.5, 0.5, 0.5], ["O", "24e", 0.2381, 0, 0]], "relaxed_in": "r²SCAN+U (U = 1.7 eV on Mn)", "starting_structure": "a calculated one from the Alexandria database"}, "values": {"mean_charges_e": {"Ba": 1.57, "Mn": 2.02, "Sc": 2.07, "O": -1.21}, "mean_basin_volumes_Å3": {"Ba": 20.8, "Mn": 6.7, "Sc": 8.3, "O": 12.4}}, "ground_state": {"method": "r²SCAN+U", "program": "our DFT code", "energy_above_hull_meV_per_atom": 37, "magnetic_order": "ferromagnetic"}, "notes_on_the_results": {"notes": ["The remaining notes are on the crystal's structure and ground state.", "The Mn ions lie on a symmetry axis and, by a rough count from the net moment, may have their d level partly filled. Uniform strains that split it led to no clearly lower state, but no run started from a Jahn–Teller distortion that alternates from ion to ion. So r²SCAN+U could have missed a gap that needs such a distortion, or an order of the orbitals or charges.", "The crystal comes out as a metal with its U, which suits insulators: a U favours moments, and an order of charges or orbitals that would open a gap can be missed."]}, "run_times": {"this_property": ["Our DFT code, r²SCAN+U single point with Bader charges (10 atoms, 1,024 k-points, spin-polarised): 54 s on 4 vCPUs (Intel Xeon)."]}}